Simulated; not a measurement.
{"formula": "Hf2PS", "space_group": "R3m", "property": "electric field gradients and quadrupole couplings", "method": {"name": "r²SCAN", "program": "dft", "known_error": "In our tests on 74 crystals, 83 quadrupole couplings of various elements lay typically 10% from the measured ones, and within 25% four times in five, though small ones can be far off."}, "notes": ["The gradients are for atoms at rest. Vzz is the tensor's principal value of largest size. A coupling is the size of eQVzz/h, for the isotope's tabulated quadrupole moment Q (Stone, IAEA, INDC(NDS)-0833, 2021). A site's number counts its element's sites in the structure's order.", "Spin–orbit coupling is left out, which can move the gradients at and beside Hf. In our tests it moved some heavy elements' by next to nothing, and Bi's in Bi₂Se₃ by over half."], "caution": "Some of these results are doubtful; see the notes after them.", "values": {"sites": {"Hf1": {"Vzz_1e21_V_per_m2": -2.88, "asymmetry": 0.0, "isotope": "177Hf", "quadrupole_coupling_size_MHz": 234, "highest_NQR_line_MHz": 50.2}, "Hf2": {"Vzz_1e21_V_per_m2": 3.57, "asymmetry": 0.0, "isotope": "177Hf", "quadrupole_coupling_size_MHz": 291, "highest_NQR_line_MHz": 62.3}, "P": {"Vzz_1e21_V_per_m2": 0.19, "asymmetry": 0.0}, "S": {"Vzz_1e21_V_per_m2": 0.97, "asymmetry": 0.0, "Vzz_axis": "along c", "isotope": "33S", "quadrupole_coupling_size_MHz": 1.63, "highest_NQR_line_MHz": 0.814}}}, "structure": {"cell": {"a": 3.55, "c": 19.41}, "sites": [["Hf", "3a", 0, 0, 0], ["Hf", "3a", 0, 0, 0.1769], ["P", "3a", 0, 0, 0.5882], ["S", "3a", 0, 0, 0.4194]], "relaxed_in": "r²SCAN", "starting_structure": "a calculated one from the Alexandria database"}, "ground_state": {"method": "r²SCAN", "program": "dft", "energy_above_hull_meV_per_atom": 159, "magnetic_order": "none"}, "notes_on_the_results": {"notes": ["By Löwdin's projections, S's p orbital along the axis of Vzz holds 1.51 electrons, and the two across it 1.53 each on average. These counts move charge from anions to cations, so they compare only between sites with like neighbours, and to about 0.03 electron. In our tests an imbalance of under 0.2 electron followed the gradient poorly.", "At Hf1, Hf2 and P, a coarser mesh of k-points may change the gradient by up to a quarter, or by 0.04 × 10²¹ V/m² where it is small."]}, "run_times": {"this_property": ["r²SCAN single point with electric field gradients (4 atoms, 16,384 k-points): 23 s on 16 vCPUs (AMD EPYC).", "r²SCAN single point with electric field gradients (4 atoms, 6,250 k-points): 80 s on 4 vCPUs (Intel Xeon).", "r²SCAN single point (4 atoms, 3,200 k-points): 45 s on 4 vCPUs (Intel Xeon).", "Together these used 14 vCPU-minutes."]}}